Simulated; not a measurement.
{"formula": "Cs3Sb2I9", "space_group": "P-3m1", "property": "the band gap as a Kohn–Sham gap plus an explicit derivative discontinuity", "method": {"name": "the GLLB-SC potential, starting from the crystal as relaxed in r²SCAN+rVV10", "program": "GPAW 26.7.0", "run_in": "GLLB-SC", "in_general": "Kuisma and colleagues' potential (2010) models exact exchange, and jumps when an electron is added. It runs self-consistently on the ground state's structure, in any antiferromagnetic order, without spin–orbit coupling. Against measured gaps (Tran and Blaha's list, 2017), at measured cells, ours err by 0.35 eV without bias for 29 common s–p semiconductors. They average 0.8 eV too high for 19 wide-gap insulators, and 0.9 too low for four copper(I) compounds. GPAW gives the levels and the discontinuity, and our own scripts find the band edges. Any check in JDFTx uses pseudopotentials from an atomic solver of our own, since it can't read GPAW's files."}, "structure": {"cell": {"a": 8.39, "c": 10.364}, "sites": [["Cs", "1a", 0, 0, 0], ["Cs", "2d", "1/3", "2/3", 0.3294], ["Sb", "2d", "1/3", "2/3", 0.8105], ["I", "3e", 0.5, 0, 0], ["I", "6i", 0.1656, 0.8344, 0.6614]], "relaxed_in": "r²SCAN+rVV10", "starting_structure": "a measured one from the Crystallography Open Database"}, "values": {"band_gap_in_GLLB-SC_in_eV": 2.22, "excess_of_the_least_direct_gap_over_the_band_gap_in_GLLB-SC_in_eV": 0.04}, "notes_on_the_results": {"notes": ["Band gap in GLLB-SC, by GPAW, on the structure that r²SCAN+rVV10 gave: 2.22 eV, indirect, from a point near k = (0.13, 0.07, 0) to Γ. At their nearest, the two edges' k-points lie 0.15 Å⁻¹ apart. The least direct gap is 2.26 eV, at Γ. Here k is in the reciprocal axes of the conventional cell.", "The Kohn–Sham levels lie 1.55 eV apart, and the derivative discontinuity raises the empty ones by 0.68 eV.", "Band gap in r²SCAN+rVV10 itself, by our DFT code in the ground state: 1.53 eV, indirect, from a point near k = (0.13, 0.07, 0) to Γ."]}, "run_times": {"this_calculation": ["GPAW, GLLB-SC ground state and band-edge search (14 atoms, 18 k-points): 8.2 min on 16 vCPUs (AMD EPYC)."]}}